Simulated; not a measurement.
{"formula": "Ta3Al5", "space_group": "Cmmm", "property": "plasma frequency and Fermi velocity", "method": {"name": "r²SCAN", "program": "The DFT code and BoltzTraP2 26.3.1", "known_error": "In our tests on 28 metals, its plasma frequencies missed the measured ones by 13% in the median and were mostly too high, most of all in the magnets Fe and FeSn, at 1.7 and 2.6 times the measured."}, "notes": ["BoltzTraP2 interpolated the bands from 1729 irreducible k-points. The sums over the Fermi surface are at 300 K, without spin–orbit coupling. The plasma frequency is Drude's, unscreened. All electrons are taken to have one mean free path λ, which isn't calculated. Correlations that make electrons heavier are left out."], "values": {"plasma_frequency_eV": 4.41, "rms_fermi_velocity_1e5_m_per_s": 5.6, "resistivity_times_mean_free_path_1e-16_ohm_m2": 15.1, "lowest_plasma_frequency_eV": 4.14, "highest_plasma_frequency_eV": 4.74, "resistivity_times_mean_free_path_along_best_axis_1e-16_ohm_m2": 13.3, "resistivity_times_mean_free_path_along_worst_axis_1e-16_ohm_m2": 17.4}, "structure": {"cell": {"a": 8.096, "b": 8.392, "c": 3.81}, "sites": [["Ta", "2a", 0, 0, 0], ["Ta", "4h", 0.2604, 0, 0.5], ["Al", "2b", 0.5, 0, 0], ["Al", "4e", 0.25, 0.25, 0], ["Al", "4j", 0, 0.2448, 0.5]], "relaxed_in": "r²SCAN", "starting_structure": "a calculated one from the Alexandria database"}, "ground_state": {"method": "r²SCAN", "program": "dft", "energy_above_hull_meV_per_atom": 82, "magnetic_order": "none"}, "notes_on_the_results": {"notes": ["The plasma frequency is 4.74 eV along a, 4.34 along b and 4.14 along c, with a root mean square of 4.41. On their own k-mesh, these sums have 0.38 states per eV and atom at the Fermi level.", "The resistivity times λ is 13.3 × 10⁻¹⁶ Ω m² along a, 15.0 along b and 17.4 along c, with a harmonic mean of 15.1."]}, "run_times": {"this_property": ["r²SCAN single point with band energies (8 atoms, 350 k-points, bands at 105 k-points): 15 s on 4 vCPUs (Intel Xeon).", "r²SCAN single point with band energies, 6 runs (8 atoms, 350 k-points): from 8 s (bands at 657 k-points) to 10 s (bands at 1,729 k-points) on 16 vCPUs, summing to 54 s.", "BoltzTraP2, band interpolation and Boltzmann transport, 4 runs (8 atoms, 5 bands): from 5 s (105 irreducible k-points) to 15 s (1,729 irreducible k-points) on 4 vCPUs, summing to 32 s.", "Together these used 18 vCPU-minutes."]}}